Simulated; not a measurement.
{"guest": "Ir", "face": "C54-TiSi₂(111)", "about": "Ir in place of Ti, from the face inwards. That bears on whether it gathers at the face of a growing film of TiSi2, or is buried in it. The face was cut from the crystal with a = 4.81, b = 8.27, c = 8.54 Å, with Si outermost.", "method": "Plane-wave PAW DFT in VASP 6.6.1, with its usual datasets at 450 eV. rev-vdW-DF2 made the structures, from the proposals of the learned potential PET-MAD. RPBE, BEEF-vdW and r²SCAN+rVV10 are single points on those, with all lengths scaled to each one's own lattice. The face is an ideal one, in a small cell with no other defect, and energies are electronic unless they say otherwise. The slab is Ti18Si36, 10.6 Å thick with its lowest 15 atoms held, in a cell of 0.68 nm² by 24.4 Å. Its k-mesh is 3×2 shifted for structures and 5×4 shifted for energies, which are extrapolated from a Gaussian smearing of 0.2 eV, and have a dipole correction. The slab's runs have no spin, and each state was tested for a magnet from one start in rev-vdW-DF2. As the clean slab relaxed, an atom moved by 1.07 Å from the ideal cut. Against rev-vdW-DF2's, lengths are +0.7% in RPBE, -0.1% in BEEF-vdW, -0.4% in r²SCAN+rVV10. The guest is counted from solid Ir, and the atom that it replaces from solid Ti, which needn't be in equilibrium with this compound.", "search": "One Ti atom was replaced in each of 3 of its planes. At each site, PET-MAD relaxed 32 starts up to 1.5 Å off the site, and DFT the lowest one or two that stayed within 2.4 Å of it and left the other atoms on theirs. Any structure in which whole planes of the film had slid was set aside, even if lower, since these values are for the unfaulted film. The guest may be lower between the atoms, on top of the face, or where a neighbour has filled the site, none of which is sought here, and nor is any barrier.", "known_errors": ["Our check against measurements, mostly quoted ones, had only lone atoms in pure metals, with no halogen and only two on a lattice site. It added the interstitials' zero-point energies. For the deepest H's energy against the enthalpy of solution in the bulk, in 14 cases (H), rev-vdW-DF2 was off by a mean 0.11 eV (24% of their mean size), and by 21% in the changes between them, which met our mark. The first figure is 42% in RPBE, 52% in BEEF-vdW and 23% in r²SCAN+rVV10. For the face's state against the deepest, beside the enthalpy of segregation, in 15 cases (C, S, Si and H), rev-vdW-DF2 was off by a mean 0.29 eV (23% of their mean size), and by 56% in the changes between them, which missed our mark. The first figure is 25% in RPBE, 25% in BEEF-vdW and 30% in r²SCAN+rVV10. Those on a lattice site were off by 0.70 eV (50%) and 0.75 eV (79%), against measurements that we had marked beforehand as weak.", "In random samples, the differences between a case's states and tops moved by a mean 0.01 eV (1% of their mean size) and at most 0.10 eV, in 174 cases, with two more k-points each way in rev-vdW-DF2. Lone atoms' formation energies then moved by a mean 0.01 eV (1% of their mean size) and at most 0.14 eV, in 171 cases. The Bader charges' grid wasn't tested.", "Our DFT code, a second code with its own datasets, differed on the energies between states and tops by a mean 0.02 eV (1% of their mean size) and at most 0.14 eV, in 122 cases, and in r²SCAN+rVV10 by a mean 0.02 eV (1% of their mean size) and at most 0.15 eV, in 122 cases. It didn't repeat the formation energies.", "On lattice sites, a larger slab moved those differences in rev-vdW-DF2 by a mean 0.11 eV (13% of their mean size) and at most 0.53 eV, in 18 cases, and the formation energies by a mean 0.09 eV (5% of their mean size) and at most 0.59 eV, in 20 cases.", "Between the atoms, a larger slab moved those differences in rev-vdW-DF2 by a mean 0.08 eV (4% of their mean size) and at most 0.37 eV, in 9 cases, and the formation energies by a mean 0.05 eV (4% of their mean size) and at most 0.20 eV, in 9 cases.", "With three times the starts, on the same potential, 1 of 119 states and 1 of 15 tops were new or over 0.05 eV lower."], "sites": [{"site_under_the_outermost_atoms_Å": 1.0, "the_guest_lies": "in the site", "formation_energy_eV": {"rev-vdW-DF2": -0.04, "RPBE": -0.19, "BEEF-vdW": -0.13, "r²SCAN+rVV10": -0.13, "range": "0.15 eV, 122% of their mean size", "signs": "agree"}, "energy_over_that_at_4.7_Å_eV": {"rev-vdW-DF2": -1.06, "RPBE": -1.09, "BEEF-vdW": -1.05, "r²SCAN+rVV10": -1.16, "range": "0.11 eV, 10% of their mean size", "signs": "agree"}, "in_rev-vdW-DF2": {"move_off_the_site_Å": 0.27, "height_over_the_clean_face's_outermost_atoms_Å": -1.23, "nearest_neighbours_Å": {"Si": [2.42, 2.44, 2.49, 2.57, 2.58, 2.65, 2.67, 2.94]}, "bader_charge_e": -1.47, "largest_move_of_a_film_atom_Å": 0.23, "it_and_its_neighbours_Å": "Ir 0.00 0.00 -1.23; Si -0.93 -0.94 -3.25; Si -1.58 -1.74 -0.59; Si -1.50 1.66 -0.13; Si 2.23 1.10 -0.59; Si 0.74 1.03 -3.48; Si 2.00 -1.16 0.07; Si 2.20 -1.01 -2.34; Si -1.63 2.12 -2.45"}}, {"site_under_the_outermost_atoms_Å": 1.8, "the_guest_lies": "in the site", "formation_energy_eV": {"rev-vdW-DF2": 0.84, "RPBE": 0.75, "BEEF-vdW": 0.79, "r²SCAN+rVV10": 0.9, "range": "0.15 eV, 18% of their mean size", "signs": "agree"}, "energy_over_that_at_4.7_Å_eV": {"rev-vdW-DF2": -0.18, "RPBE": -0.14, "BEEF-vdW": -0.14, "r²SCAN+rVV10": -0.12, "range": "0.06 eV, 41% of their mean size", "signs": "agree"}, "in_rev-vdW-DF2": {"move_off_the_site_Å": 0.44, "height_over_the_clean_face's_outermost_atoms_Å": -2.19, "nearest_neighbours_Å": {"Si": [2.42, 2.5, 2.52, 2.57, 2.66, 2.69, 2.7, 2.77], "Ti": [3.0]}, "bader_charge_e": -1.34, "largest_move_of_a_film_atom_Å": 0.37, "it_and_its_neighbours_Å": "Ir 0.00 0.00 -2.19; Si -0.01 -2.08 -3.44; Si -2.32 -0.92 -2.30; Si 1.53 2.00 -2.30; Si 0.77 0.92 -4.46; Si 2.29 -0.98 -3.12; Si 1.44 -1.57 -0.54; Si -1.51 2.03 -3.13; Si -2.02 1.03 -0.60; Ti -1.60 -0.02 -4.72"}}, {"site_under_the_outermost_atoms_Å": 4.7, "the_guest_lies": "in the site", "formation_energy_eV": {"rev-vdW-DF2": 1.02, "RPBE": 0.9, "BEEF-vdW": 0.92, "r²SCAN+rVV10": 1.02, "range": "0.12 eV, 12% of their mean size", "signs": "agree"}, "in_rev-vdW-DF2": {"move_off_the_site_Å": 0.09, "height_over_the_clean_face's_outermost_atoms_Å": -4.78, "nearest_neighbours_Å": {"Si": [2.51, 2.55, 2.58, 2.59, 2.71, 2.77, 2.79, 2.8, 2.81, 2.98]}, "bader_charge_e": -1.21, "largest_move_of_a_film_atom_Å": 0.16, "it_and_its_neighbours_Å": "Ir 0.00 0.00 -4.78; Si -0.80 -0.97 -6.95; Si 2.36 0.89 -4.40; Si -1.48 -2.06 -4.34; Si 0.08 2.05 -3.20; Si -0.64 -0.91 -2.31; Si -1.50 1.98 -6.00; Si 0.86 0.97 -7.25; Si -2.24 1.02 -3.43; Si 2.30 -1.06 -6.00; Si 1.64 -2.05 -3.37"}}], "run_times": ["rev-vdW-DF2 single points on a crystal at several volumes in VASP, 3 runs (1 to 6 atoms): 359 to 784 s each on 16 vCPUs (AMD EPYC).", "RPBE single points on a crystal at several volumes in VASP, 3 runs (1 to 6 atoms): 35 to 281 s each on 16 vCPUs (AMD EPYC).", "BEEF-vdW single points on a crystal at several volumes in VASP, 3 runs (1 to 6 atoms): 226 to 917 s each on 16 vCPUs (AMD EPYC, Intel Xeon).", "r²SCAN+rVV10 single points on a crystal at several volumes in VASP, 3 runs (1 to 6 atoms): 80 to 1,004 s each on 16 vCPUs (AMD EPYC).", "a search with the learned potential PET-MAD, 4 runs (54 atoms): 59 to 88 s each on 16 vCPUs (AMD EPYC).", "rev-vdW-DF2 relaxation of a slab in VASP, with the learned potential PET-MAD choosing the steps, 5 runs (54 atoms): 419 to 732 s each on 16 vCPUs (AMD EPYC).", "rev-vdW-DF2 single point on a slab in VASP, with Bader's charges by critic2, 4 runs (54 atoms): 620 to 726 s each on 16 vCPUs (AMD EPYC, Intel Xeon).", "RPBE, BEEF-vdW and r²SCAN+rVV10 single points on a slab in VASP, 4 runs (54 atoms): 1,650 to 3,829 s each on 16 vCPUs (AMD EPYC, Intel Xeon).", "rev-vdW-DF2 test for spin in VASP, 4 runs (54 atoms): 651 to 1,102 s each on 16 vCPUs (AMD EPYC, Intel Xeon)."]}